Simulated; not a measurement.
{"formula": "C10H14CoN4O8", "space_group": "P-1", "property": "relaxed structure and formation energy", "method": {"name": "r²SCAN+rVV10", "program": "dft", "known_error": "On molecular and organic crystals with hydrogen in our tests, none with a Hubbard U, it put 14 formation energies 0.1 eV per atom below their measured enthalpies, and made volumes 5% too small, on average. Its competing phases and elements may have used any of our builds. Put on one zero, their energies agreed within 0.13 meV per atom in nine of ten, but about one magnetic run in fifty ended in another state."}, "notes": ["The hull is built from a list of measured and predicted phases of these elements, in the same method. Most of those were relaxed by a learned potential and then loosely by DFT, which in a few left the potential's cell as it was.", "In our tests the cohesive energies of 22 transition metals missed by 0.4 eV per atom on average, and a compound carries its elements' errors in proportion.", "The formation energy leaves out zero-point energy, which matters with so much hydrogen.", "The cohesive energy is relative to free atoms, and not to free molecules.", "An organic compound can lie far above the hull and still keep, since its bonds change only over high barriers.", "The groups are judged by their atoms' distances, and leave out bonds to metals.", "A label such as C1 counts that element's sites, in the structure's order.", "The formation energy is relative to ferromagnetic fcc Co (lower in r²SCAN+rVV10 than its usual form), graphite, O₂ molecules, N₂ molecules and H₂ molecules.", "Our list of phases has no other structure of this formula, so none was compared.", "Without a U, the gap in r²SCAN+rVV10 of a compound with moments on an open d shell can be several times too narrow.", "r²SCAN+rVV10 can choose the wrong magnetic order, or give one to a crystal that really has none."], "caution": "Some of these results are doubtful; see the notes after them.", "values": {"formation_energy_eV_per_atom": -0.56, "energy_above_hull_meV_per_atom": 157, "cohesive_energy_eV_per_atom": 4.8, "band_gap_eV": 1.33, "gap_is_direct": false, "least_direct_gap_eV": 1.4, "density_g_per_cm3": 1.89, "volume_Å3_per_atom": 8.95, "magnetic_order": "ferromagnetic", "kind_of_order_is_decided_in_this_method": false, "net_moment_μB_per_formula_unit": 3.0, "covalent_groups_of_non_metals_per_formula_unit": {"C5H3N2O2": 2, "H2O": 4}, "dimensions_of_bonding": 0, "is_polar": false, "nearest_neighbours_Å": {"O–H": 0.97, "C–H": 1.08, "C–O": 1.25, "C–N": 1.33, "Co–N": 2.07}, "neighbours": {"Co": "2 N at 2.07 Å and 4 O (2 at 2.07 and 2 at 2.12 Å) [CoN₂O₄ octahedron, angles 79 to 101°]", "C1": "2 O at 1.25 and 1.26 Å (126° apart) and 1 C at 1.51 Å", "C2": "1 N at 1.34 Å and 2 C at 1.38 and 1.51 Å", "C3": "1 H at 1.08 Å and 2 C at 1.38 and 1.39 Å (C–C–C 117°)", "C4": "1 H at 1.09 Å, 1 N at 1.34 Å and 1 C at 1.39 Å (N–C–C 122°)", "C5": "1 H at 1.09 Å and 2 N at 1.33 Å (N–C–N 125°)", "O1": "2 H at 0.99 Å (103° apart) and 1 Co at 2.12 Å", "O2": "1 C at 1.25 Å", "O3": "1 C at 1.26 Å and 1 Co at 2.07 Å (C–O–Co 116°)", "O4": "2 H at 0.97 and 0.98 Å (106° apart)", "N1": "2 C at 1.33 and 1.34 Å (118° apart) and 1 Co at 2.07 Å", "N2": "2 C at 1.33 and 1.34 Å (118° apart)", "H1": "1 O at 0.99 Å, facing 1 N at 1.76 Å (O–H···N 171°)", "H2": "1 O at 0.99 Å, facing 1 O at 1.70 Å (O–H···O 170°)", "H3, H5 and H7": "1 C at 1.08 to 1.09 Å", "H4 and H6": "1 O at 0.97 to 0.98 Å, facing 1 O at 1.77 to 1.81 Å (O–H···O 171 to 177°)"}, "lowest_mixture_of_other_formulas": [{"formula": "NH4CH2O2N", "space_group": "Ibam", "share_of_atoms": 0.446, "formation_energy_eV_per_atom": -0.731, "structure_is_from": "the Materials Project"}, {"formula": "NH4HCO3", "space_group": "Pccn", "share_of_atoms": 0.27, "formation_energy_eV_per_atom": -0.965, "structure_is_from": "the Materials Project"}, {"formula": "C", "share_of_atoms": 0.192}, {"formula": "CoCO3", "space_group": "R-3c", "share_of_atoms": 0.054, "formation_energy_eV_per_atom": -1.426, "structure_is_from": "the Materials Project"}, {"formula": "Co3O4", "space_group": "Fd-3m", "share_of_atoms": 0.038, "formation_energy_eV_per_atom": -1.409, "structure_is_from": "the Materials Project"}], "energy_above_that_mixture_meV_per_atom": 157}, "measured": ["Measured at 100 K: a = 5.552 Å, b = 7.161 Å, c = 9.462 Å, α = 81.68°, β = 88.20° and γ = 70.57° (Artetxe et al., Inorganic chemistry, 2015; COD 4341641). The relaxed volume is 5.7% smaller. In the measured cell, the relaxed fractional coordinates put every atom but H within 0.06 Å of its measured place, and every H within 0.22 Å. A measured place of H is often rough, above all where it was found with X-rays, which hardly see H and put it too near the atom that it is bonded to.", "Measured: volume 9.38 Å³/atom (100 K, diffraction)."], "structure": {"cell": {"a": 5.379, "b": 6.984, "c": 9.379, "alpha": 82.47, "beta": 89.75, "gamma": 71.52}, "sites": [["Co", "1a", 0, 0, 0], ["C", "2i", 0.1277, 0.179, 0.7296], ["C", "2i", 0.1488, 0.6904, 0.2476], ["C", "2i", 0.2858, 0.517, 0.3391], ["C", "2i", 0.4619, 0.5862, 0.6982], ["C", "2i", 0.4977, 0.3496, 0.8959], ["O", "2i", 0.1051, 0.2084, 0.1123], ["O", "2i", 0.2322, 0.2183, 0.6146], ["O", "2i", 0.2348, 0.0397, 0.831], ["O", "2i", 0.2463, 0.0115, 0.3797], ["N", "2i", 0.2561, 0.7551, 0.1291], ["N", "2i", 0.3533, 0.5186, 0.8145], ["H", "2i", 0.0562, 0.6816, 0.8683], ["H", "2i", 0.1745, 0.1393, 0.2099], ["H", "2i", 0.2001, 0.4633, 0.4344], ["H", "2i", 0.2226, 0.089, 0.4607], ["H", "2i", 0.3425, 0.7262, 0.6341], ["H", "2i", 0.4343, 0.9335, 0.3814], ["H", "2i", 0.409, 0.2923, 0.9892]], "relaxed_in": "r²SCAN+rVV10", "before_relaxation": {"source": "a measured one from the Crystallography Open Database", "space_group": "P-1", "cell": {"a": 5.552, "b": 7.161, "c": 9.462, "alpha": 81.68, "beta": 88.2, "gamma": 70.57}, "sites": [["Co", "1a", 0, 0, 0], ["C", "2i", 0.1234, 0.1808, 0.7295], ["C", "2i", 0.1509, 0.6911, 0.2471], ["C", "2i", 0.2845, 0.5214, 0.3377], ["C", "2i", 0.4672, 0.5794, 0.6985], ["C", "2i", 0.4982, 0.3472, 0.8955], ["O", "2i", 0.0993, 0.2035, 0.1106], ["O", "2i", 0.2242, 0.2203, 0.6139], ["O", "2i", 0.229, 0.0446, 0.8304], ["O", "2i", 0.2536, 0.01, 0.3782], ["N", "2i", 0.2587, 0.7554, 0.1288], ["N", "2i", 0.356, 0.5141, 0.8147], ["H", "2i", 0.029, 0.7, 0.872], ["H", "2i", 0.165, 0.146, 0.19], ["H", "2i", 0.2096, 0.4755, 0.4213], ["H", "2i", 0.234, 0.073, 0.449], ["H", "2i", 0.3723, 0.6988, 0.6394], ["H", "2i", 0.41, 0.943, 0.381], ["H", "2i", 0.4205, 0.2977, 0.9765]]}}, "notes_on_the_results": {"notes": ["DFT reaches this structure both by itself and after a learned potential has taken the relaxation's first steps. No distortion of lower symmetry was looked for, except any that an order of spins or orbitals brings, so the crystal may be unstable against one.", "Another state ties with parallel spins, which are shown by convention.", "The lowest orders that were compared lie within 1 meV per magnetic atom of each other, so in this method the crystal would order only below about 10 K, if at all, unless other pairs of spins couple more strongly.", "Its volume ends 6% smaller than in the measured structure from which it began. The calculation leaves out thermal and zero-point expansion.", "The strongest bonds, judged by their lengths, form separate CoC₁₀O₆N₄H₁₀ and H₂O groups, and the shortest contact between those is O–H at 1.70 Å. Between atoms other than H it is O–O at 2.68 Å.", "The magnetic order is undecided, since the lowest states are too close to rank with confidence.", "The band gap is indirect, from the zone-boundary point k = (0, 0.5, 0) to a point near k = (0.49, 0.34, 0.43). Both edges of the gap belong to the minority spin. The least direct gap within one spin lies at a point near k = (0.5, 0.28, 0.38). Here k is in the reciprocal axes of the conventional cell."]}, "run_times": {"relaxation_and_ground_state": ["The learned potential PET-OMat, first guess at the structure, which DFT may not use (37 atoms): 16 s on 4 vCPUs (Intel Xeon).", "r²SCAN+rVV10 single point, 18 runs: from 13 s (37 atoms, 36 k-points, light settings) to 53 s (37 atoms, 120 k-points, spin-polarised) on 16 vCPUs (Intel Xeon), summing to 7.3 min.", "r²SCAN+rVV10 relaxation, 11 runs: from 20 s (37 atoms, 36 k-points, spin-polarised, 2 steps) to 86 s (74 atoms, 60 k-points, spin-polarised, 2 steps) on 16 vCPUs (Intel Xeon), summing to 9.2 min.", "r²SCAN+rVV10 single point with band energies, 3 runs (37 atoms, 120 k-points, spin-polarised): from 1.8 min (bands at 110 k-points) to 2.1 min (bands at 47 k-points) on 16 vCPUs (Intel Xeon), summing to 5.9 min.", "Together these used 6.0 vCPU-hours."]}}